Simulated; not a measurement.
{"series": "Ions by the loss of Cl from SiClIₙ, in the gas", "what_changes": "the number of I ligands, n", "about": "These values are gathered from the members' own records, and the series may have further members that aren't given here. A pair of members is compared in the methods that have both. The methods disagree on it if two put it in opposite orders, each by more than any stated margin, and it's otherwise too close to tell if one is within that margin. Signs are counted likewise. A percentage is null where the mean size is within the margin. Agreement between methods doesn't show that they're right.", "quantities": [{"quantity": "the threshold at 0 K of dissociative attachment, with the electron on what is lost, in eV", "methods_and_checks": ["A threshold is the least energy that an electron has to bring for the parts at rest, with no barrier or resonance calculated, and a negative one means that the step gives out energy. Single points in PySCF, in a triple-zeta basis with diffuse functions (quadruple zeta for CCSD(T)), on ωB97X-D3(BJ) structures, with a shared spin–orbit shift and, unless the value is vertical, zero-point energy. A member may never have been made. Each ion has the lowest form that any start reached. Other isomers weren't searched for, and may lie lower. Thresholds of attachment aren't checked against measurements."], "members": [{"member": "e⁻ + SiCl → Si + Cl⁻", "ωB97M-V": 0.88, "PBE0-D3(BJ)": 0.9, "r²SCAN-D4": 0.88, "B2GP-PLYP-D3(BJ)": 0.82, "CCSD(T)": 0.8}, {"member": "e⁻ + SiClI → SiI + Cl⁻", "ωB97M-V": 0.81, "PBE0-D3(BJ)": 0.74, "r²SCAN-D4": 0.71, "B2GP-PLYP-D3(BJ)": 0.73, "CCSD(T)": 0.71}, {"member": "e⁻ + SiClI2 → SiI2 + Cl⁻", "ωB97M-V": -0.71, "PBE0-D3(BJ)": -0.43, "r²SCAN-D4": -0.38, "B2GP-PLYP-D3(BJ)": -0.56, "CCSD(T)": -0.64}, {"member": "e⁻ + SiClI3 → SiI3 + Cl⁻", "ωB97M-V": 0.77, "PBE0-D3(BJ)": 0.66, "r²SCAN-D4": 0.57, "B2GP-PLYP-D3(BJ)": 0.7, "CCSD(T)": 0.73}], "agreement": {"margin": 0.05, "all methods": {"on_each_member's_sign": {"agree": 4, "disagree": 0}, "on_each_pair's_order": {"agree": 5, "disagree": 0, "too_close_to_tell": 1}}, "PBE0-D3(BJ) against ωB97M-V": {"on_each_member's_sign": {"agree": 4, "disagree": 0}, "on_each_pair's_order": {"agree": 5, "disagree": 0, "too_close_to_tell": 1}, "mean_difference": 0.03, "mean_absolute_difference_as_percent_of_the_mean_size": 15.1, "mean_absolute_difference_in_changes_between_members_as_percent_of_their_mean_size": 26.2}, "r²SCAN-D4 against ωB97M-V": {"on_each_member's_sign": {"agree": 4, "disagree": 0}, "on_each_pair's_order": {"agree": 5, "disagree": 0, "too_close_to_tell": 1}, "mean_difference": 0.0075, "mean_absolute_difference_as_percent_of_the_mean_size": 19.9, "mean_absolute_difference_in_changes_between_members_as_percent_of_their_mean_size": 35.1}, "B2GP-PLYP-D3(BJ) against ωB97M-V": {"on_each_member's_sign": {"agree": 4, "disagree": 0}, "on_each_pair's_order": {"agree": 5, "disagree": 0, "too_close_to_tell": 1}, "mean_difference": -0.015, "mean_absolute_difference_as_percent_of_the_mean_size": 11.4, "mean_absolute_difference_in_changes_between_members_as_percent_of_their_mean_size": 14.6}, "CCSD(T) against ωB97M-V": {"on_each_member's_sign": {"agree": 4, "disagree": 0}, "on_each_pair's_order": {"agree": 5, "disagree": 0, "too_close_to_tell": 1}, "mean_difference": -0.0375, "mean_absolute_difference_as_percent_of_the_mean_size": 9.1, "mean_absolute_difference_in_changes_between_members_as_percent_of_their_mean_size": 11.4}}}, {"quantity": "the threshold at 0 K of dissociative ionisation, in eV", "methods_and_checks": ["A threshold is the least energy that an electron has to bring for the parts at rest, with no barrier or resonance calculated, and a negative one means that the step gives out energy. Single points in PySCF, in a triple-zeta basis with diffuse functions (quadruple zeta for CCSD(T)), on ωB97X-D3(BJ) structures, with a shared spin–orbit shift and, unless the value is vertical, zero-point energy. A member may never have been made. Each ion has the lowest form that any start reached. Other isomers weren't searched for, and may lie lower. The check that follows covers only the members that are marked as within it. On 16 measured thresholds of dissociative ionisation (of halomethanes, three hydrides and three carbonyls), ωB97M-V is off by a mean of 0.25 eV (2.1%), which passes the limit of 3% that was set beforehand, as do its trends."], "members": [{"member": "e⁻ + SiCl → Si⁺ + Cl + 2 e⁻", "ωB97M-V": 12.36, "PBE0-D3(BJ)": 12.61, "r²SCAN-D4": 12.74, "B2GP-PLYP-D3(BJ)": 12.33, "CCSD(T)": 12.44}, {"member": "e⁻ + SiClI → SiI⁺ + Cl + 2 e⁻", "ωB97M-V": 11.48, "PBE0-D3(BJ)": 11.59, "r²SCAN-D4": 11.63, "B2GP-PLYP-D3(BJ)": 11.39, "CCSD(T)": 11.42}, {"member": "e⁻ + SiClI2 → SiI2⁺ + Cl + 2 e⁻", "ωB97M-V": 11.63, "PBE0-D3(BJ)": 11.66, "r²SCAN-D4": 11.66, "B2GP-PLYP-D3(BJ)": 11.54, "CCSD(T)": 11.56}, {"member": "e⁻ + SiClI3 → SiI3⁺ + Cl + 2 e⁻", "ωB97M-V": 11.58, "PBE0-D3(BJ)": 11.47, "r²SCAN-D4": 11.45, "B2GP-PLYP-D3(BJ)": 11.38, "CCSD(T)": 11.46}], "agreement": {"margin": 0.05, "all methods": {"on_each_member's_sign": {"agree": 4, "disagree": 0}, "on_each_pair's_order": {"agree": 3, "disagree": 1, "too_close_to_tell": 2}}, "PBE0-D3(BJ) against ωB97M-V": {"on_each_member's_sign": {"agree": 4, "disagree": 0}, "on_each_pair's_order": {"agree": 4, "disagree": 1, "too_close_to_tell": 1}, "mean_difference": 0.07, "mean_absolute_difference_as_percent_of_the_mean_size": 1.1, "mean_absolute_difference_in_changes_between_members_as_percent_of_their_mean_size": 43.1}, "r²SCAN-D4 against ωB97M-V": {"on_each_member's_sign": {"agree": 4, "disagree": 0}, "on_each_pair's_order": {"agree": 3, "disagree": 1, "too_close_to_tell": 2}, "mean_difference": 0.107, "mean_absolute_difference_as_percent_of_the_mean_size": 1.5, "mean_absolute_difference_in_changes_between_members_as_percent_of_their_mean_size": 61.3}, "B2GP-PLYP-D3(BJ) against ωB97M-V": {"on_each_member's_sign": {"agree": 4, "disagree": 0}, "on_each_pair's_order": {"agree": 4, "disagree": 0, "too_close_to_tell": 2}, "mean_difference": -0.103, "mean_absolute_difference_as_percent_of_the_mean_size": 0.9, "mean_absolute_difference_in_changes_between_members_as_percent_of_their_mean_size": 19.0}, "CCSD(T) against ωB97M-V": {"on_each_member's_sign": {"agree": 4, "disagree": 0}, "on_each_pair's_order": {"agree": 4, "disagree": 0, "too_close_to_tell": 2}, "mean_difference": -0.0425, "mean_absolute_difference_as_percent_of_the_mean_size": 0.7, "mean_absolute_difference_in_changes_between_members_as_percent_of_their_mean_size": 22.7}}}, {"quantity": "the threshold at 0 K of dissociative attachment, with the electron on what remains, in eV", "methods_and_checks": ["A threshold is the least energy that an electron has to bring for the parts at rest, with no barrier or resonance calculated, and a negative one means that the step gives out energy. Single points in PySCF, in a triple-zeta basis with diffuse functions (quadruple zeta for CCSD(T)), on ωB97X-D3(BJ) structures, with a shared spin–orbit shift and, unless the value is vertical, zero-point energy. A member may never have been made. Each ion has the lowest form that any start reached. Other isomers weren't searched for, and may lie lower. Thresholds of attachment aren't checked against measurements."], "members": [{"member": "e⁻ + SiCl → Si⁻ + Cl", "ωB97M-V": 3.19, "PBE0-D3(BJ)": 2.97, "r²SCAN-D4": 2.92, "B2GP-PLYP-D3(BJ)": 3.08, "CCSD(T)": 2.92}, {"member": "e⁻ + SiClI → SiI⁻ + Cl", "ωB97M-V": 2.98, "PBE0-D3(BJ)": 2.69, "r²SCAN-D4": 2.65, "B2GP-PLYP-D3(BJ)": 2.8, "CCSD(T)": 2.72}, {"member": "e⁻ + SiClI2 → SiI2⁻ + Cl", "ωB97M-V": 1.16, "PBE0-D3(BJ)": 1.22, "r²SCAN-D4": 1.29, "B2GP-PLYP-D3(BJ)": 1.21, "CCSD(T)": 1.1}, {"member": "e⁻ + SiClI3 → SiI3⁻ + Cl", "ωB97M-V": 1.01, "PBE0-D3(BJ)": 1.06, "r²SCAN-D4": 1.1, "B2GP-PLYP-D3(BJ)": 1.05, "CCSD(T)": 1.01}], "agreement": {"margin": 0.05, "all methods": {"on_each_member's_sign": {"agree": 4, "disagree": 0}, "on_each_pair's_order": {"agree": 6, "disagree": 0}}, "PBE0-D3(BJ) against ωB97M-V": {"on_each_member's_sign": {"agree": 4, "disagree": 0}, "on_each_pair's_order": {"agree": 6, "disagree": 0}, "mean_difference": -0.1, "mean_absolute_difference_as_percent_of_the_mean_size": 7.4, "mean_absolute_difference_in_changes_between_members_as_percent_of_their_mean_size": 15.8}, "r²SCAN-D4 against ωB97M-V": {"on_each_member's_sign": {"agree": 4, "disagree": 0}, "on_each_pair's_order": {"agree": 6, "disagree": 0}, "mean_difference": -0.095, "mean_absolute_difference_as_percent_of_the_mean_size": 9.8, "mean_absolute_difference_in_changes_between_members_as_percent_of_their_mean_size": 20.8}, "B2GP-PLYP-D3(BJ) against ωB97M-V": {"on_each_member's_sign": {"agree": 4, "disagree": 0}, "on_each_pair's_order": {"agree": 6, "disagree": 0}, "mean_difference": -0.05, "mean_absolute_difference_as_percent_of_the_mean_size": 4.6, "mean_absolute_difference_in_changes_between_members_as_percent_of_their_mean_size": 10.0}, "CCSD(T) against ωB97M-V": {"on_each_member's_sign": {"agree": 4, "disagree": 0}, "on_each_pair's_order": {"agree": 6, "disagree": 0}, "mean_difference": -0.147, "mean_absolute_difference_as_percent_of_the_mean_size": 7.1, "mean_absolute_difference_in_changes_between_members_as_percent_of_their_mean_size": 12.1}}}]}